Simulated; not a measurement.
{"formula": "VRuAu", "space_group": "P4/nmm", "property": "optical response and colour of a metal", "method": {"name": "r²SCAN", "program": "dft", "known_error": "In our tests on 21 metals, its reflectance near 633 nm missed the measured one by 4 percentage points in the median, but by 19 to 28 in copper, TiN and AuAl₂, and in an earlier test by 38 in VN."}, "notes": ["The spectrum is that of independent particles, without local fields or spin–orbit coupling. The free electrons' damping isn't calculated, but taken as 0.1 eV. The transitions between bands are smeared by 0.1 eV, and their lifetimes, which would smooth peaks and dips, are left out.", "A reflectance is a flat surface's at normal incidence, and the colour is that of its mirror reflection in daylight. They and ε are means over polarisations. The film is free-standing and has that mean ε, and the sunlight is AM1.5G. The sphere is far smaller than the wavelength, and a value for a range is a mean over photon energy.", "r²SCAN puts the filled d bands of Au too high, so any transitions from them begin too low, in a true metal by some tenths of an eV.", "The lowest plasmon is taken as the first energy at which ε₁ rises through zero with an ε₂ under 2, or under 5 if that zero is sharp. The strongest peak of energy loss can lie far higher. Over 8 eV ε₁ often grazes zero, so the plasmon can be many eV wide, and another zero could have counted. Its energy hasn't been tested against measurement."], "structure": {"origin_choice": 2, "cell": {"a": 2.955, "c": 10.193}, "sites": [["V", "2c", 0.25, 0.25, 0.0757], ["Ru", "2c", 0.25, 0.25, 0.7954], ["Au", "2c", 0.25, 0.25, 0.4018]], "relaxed_in": "r²SCAN", "starting_structure": "a calculated one from the Alexandria database"}, "values": {"unscreened_plasma_energy_of_free_electrons_eV": 4.68, "least_unscreened_plasma_energy_over_polarisations_eV": 3.2, "polarisation_of_plasmon_and_onset": "across c", "lowest_plasmon_eV": 11.3, "interband_onset_eV": null, "reflectance_percent": {"450 nm": 63, "550 nm": 64, "633 nm": 62, "650 nm": 62}, "permittivity_at_633_nm": {"ε1": 3.4, "ε2": 39}, "interband_ε2": {"0.5 eV": 83, "0.75 eV": 82, "1 eV": 61, "1.25 eV": 45, "1.5 eV": 35, "2 eV": 39, "3 eV": 24, "5 eV": 8.3}, "colour_CIELAB": {"L*": 84, "a*": -1, "b*": 0, "C*": 1}, "sunlight_absorbed_by_an_opaque_piece_percent": 34, "daylight_through_a_10_nm_film_percent": 11, "width_of_hyperbolic_range_eV": 0.0, "absorption_of_a_small_sphere_in_water_um2_per_um3": {"400 to 700 nm": 8.5, "700 to 1350 nm": 3.4}, "mean_interband_ε2_from_800_to_2500_nm": 61}, "ground_state": {"method": "r²SCAN", "program": "dft", "energy_above_hull_meV_per_atom": 76, "magnetic_order": "none"}, "notes_on_the_results": {"notes": ["The free electrons' plasma energy is 4.68 eV (5.3 across c and 3.2 along c). The plasmon is given for light polarised across c, where the crystal conducts best. That polarisation's ε₁ first rises through zero at 1.58 eV, but with an ε₂ of 35 that is too damped to count as a plasmon. The lowest zero that is sharp, or has little loss, is the plasmon at 11.30 eV.", "Up to 8 eV, the mean ε₂ of the transitions between bands has a local peak of 88 at 0.6 eV. For light polarised across c, the ε₂ of the transitions between bands is already over 1 at 0.3 eV, the lowest energy that is looked at, so no onset is given. A clear window, in which it stays under 1 just above the plasmon, is looked for only where the plasmon lies under 5 eV.", "At 633 nm, depending on the polarisation, it reflects 64% across c and 58% along c, a contrast of 6 points.", "The absorption of a small sphere of it in water has no strong, clear peak between 0.5 and 5 eV, but rises to 60 μm² per μm³ by 5 eV. The sphere's plasmon needs ε₁ near −3.5 and a small ε₂.", "From 0.33 eV to 1.57 eV, ε₁ is negative for one polarisation and positive for another, and that is the widest of several such stretches. But to count as hyperbolic it has to be larger in size than ε₂ in both, and no such range is 0.05 eV wide. Within that stretch it comes nearest at 0.44 eV, where ε is −38 + 107i across c and 25 + 91i along c."]}, "run_times": {"this_property": ["r²SCAN single point with independent-particle optics (6 atoms, 726 k-points, 363-point k-mesh for the optics, 97 bands, k·p interpolation between the k-points): 46 s on 4 vCPUs (AMD EPYC)."]}}